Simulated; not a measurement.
{"formula": "LaCuSi", "space_group": "P6_3/mmc", "property": "surface energy and work function", "of": {"face": "(1 0 -1 2)", "termination": "CuSi, with 2 La at 0.46 Å beneath it as cut"}, "method": {"name": "r²SCAN on a slab", "program": "our DFT code", "known_error": "In our r²SCAN tests, work functions were 0.2 eV too low on average and up to 0.7 (37 faces of 16 crystals), and five elements' mean surface energies within 21% of measurement; compounds' are untested."}, "notes": ["The surface stress is rough: in our test on one face of a metal, it went from 0.8 to 1.9 N/m with the mesh and the thickness.", "The cut breaks 12.8 La–Cu (3.21 Å), 12.8 La–Si (3.21 Å) and 4.3 Cu–Si (2.43 Å) bonds per nm², for the two new faces together.", "The slab is bare and stoichiometric. A learned potential (PET-OMat) chose its cut and starting positions, from which r²SCAN relaxed it. A reconstruction may have been missed, and no other thickness was tried."], "structure": {"cell": {"a": 4.215, "c": 8.391}, "sites": [["La", "2a", 0, 0, 0], ["Cu", "2c", "1/3", "2/3", 0.25], ["Si", "2d", "1/3", "2/3", 0.75]], "relaxed_in": "r²SCAN", "starting_structure": "a measured one from the Crystallography Open Database", "slab": {"atoms": 30, "thickness_A": 13.8, "surface_cell": {"a": 4.21, "b": 11.12, "gamma": 90.0}}}, "values": {"surface_energy_J_per_m2": 1.09, "work_function_eV": 3.35, "tensile_surface_stress_averaged_over_directions_N_per_m": 0.7, "outer_atoms_move_out_from_slab_middle_A": {"Cu": -0.24, "Si": -0.26}}, "ground_state": {"method": "r²SCAN", "program": "our DFT code", "energy_above_hull_meV_per_atom": 0, "magnetic_order": "none"}, "notes_on_the_results": {"notes": ["The remaining notes are on the crystal's structure and ground state.", "An estimate puts this formula's other structure higher. It rests on a stored DFT result in VASP's r²SCAN, shifted by a fit to the scale of our DFT code's r²SCAN. Only the shift depends on a structure that a learned potential relaxed."]}, "run_times": {"this_property": ["The learned potential PET-OMat, first guess at the structure, which DFT may not use (6 atoms): 10 s on 4 vCPUs (AMD EPYC).", "The learned potential PET-OMat, screening and relaxations of candidate slabs, 3 runs (at most 112 atoms): from 25 s (1 face) to 4.3 min (13 faces) on 16 vCPUs, summing to 5.5 min.", "Our DFT code, r²SCAN relaxation in a fixed cell, 4 runs (cell with vacuum): from 16 s (12 atoms, 81 k-points, 6 steps) to 71 s (24 atoms, 45 k-points, 6 steps) on 16 vCPUs (AMD EPYC), summing to 2.9 min.", "Our DFT code, r²SCAN single point, 4 runs: from 22 s (12 atoms, 832 k-points) to 72 s (24 atoms, 91 k-points, cell with vacuum) on 16 vCPUs (AMD EPYC), summing to 2.9 min.", "Our DFT code, r²SCAN single point, 4 runs: from 14 s (6 atoms, 1,352 k-points) to 81 s (6 atoms, 1,560 k-points) on 4 vCPUs (AMD EPYC), summing to 3.0 min.", "Together these used 3.2 vCPU-hours.", "These runs were for 4 cuts of its faces together."]}}